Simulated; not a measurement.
{"formula": "AlTeBr", "space_group": "C2/m", "property": "relaxed structure and formation energy", "method": {"name": "r²SCAN+rVV10", "program": "dft", "known_error": "On crystals of molecules or chains in our tests, it missed measured formation enthalpies by 0.07 eV per atom and volumes by 3% on average. Its competing phases and elements may have used any of our builds. Put on one zero, their energies agreed within 0.13 meV per atom in nine of ten, but about one magnetic run in fifty ended in another state."}, "notes": ["A learned potential took the relaxation's first steps, and DFT finished it. No distortion of lower symmetry was looked for, except any that an order of spins or orbitals brings, so the crystal may be unstable against one.", "The values with spin–orbit coupling rest on a further run, with no atom moved. All the others leave it out.", "The hull is built from a list of measured and predicted phases of these elements, in the same method. Most of those were relaxed by a learned potential and then loosely by DFT, which in a few left the potential's cell as it was.", "The formation energy is relative to fcc Al, trigonal Te and solid Br₂.", "The gap in r²SCAN+rVV10 is typically 20 to 30% too narrow, by our tests.", "With spin–orbit coupling a gap in r²SCAN+rVV10 is usually too narrow, so it needn't be nearer the real one than the gap without."], "caution": "Some of these results are doubtful; see the notes after them.", "values": {"formation_energy_eV_per_atom": -0.853, "energy_above_hull_meV_per_atom": 17, "cohesive_energy_eV_per_atom": 3.43, "band_gap_eV": 2.54, "gap_is_direct": false, "least_direct_gap_eV": 2.7, "density_g_per_cm3": 3.91, "volume_Å3_per_atom": 33.17, "magnetic_order": "none", "formation_energy_with_spin_orbit_eV_per_atom": -0.845, "band_gap_with_spin_orbit_eV": 2.31, "least_direct_gap_with_spin_orbit_eV": 2.59, "dimensions_of_bonding": 1, "is_polar": false, "nearest_neighbours_Å": {"Al–Br": 2.27, "Al–Te": 2.65}, "neighbours": {"Al": "1 Br at 2.27 Å and 3 Te (2 at 2.65 and 1 at 2.68 Å) [AlBrTe₃ tetrahedron, angles 100 to 118°]", "Te": "3 Al (2 at 2.65 and 1 at 2.68 Å)", "Br": "1 Al at 2.27 Å"}, "shortest_distances_of_other_pairs_Å": {"Al–Al": 3.3}, "lowest_mixture_of_other_formulas": [{"formula": "Al2Te3", "space_group": "P2_1/c", "share_of_atoms": 0.556, "formation_energy_eV_per_atom": -0.526, "structure_is_from": "the Materials Project"}, {"formula": "AlBr3", "space_group": "C2/m", "share_of_atoms": 0.444, "formation_energy_eV_per_atom": -1.246, "structure_is_by_analogy": true}], "energy_above_that_mixture_meV_per_atom": -7}, "structure": {"cell": {"a": 15.262, "b": 4.056, "c": 6.439, "beta": 93.24}, "sites": [["Al", "4i", 0.1672, 0, 0.0401], ["Te", "4i", 0.3289, 0, 0.2245], ["Br", "4i", 0.0613, 0, 0.2737]], "relaxed_in": "r²SCAN+rVV10", "before_relaxation": {"source": "a calculated one from the Open Quantum Materials Database", "space_group": "C2/m", "cell": {"a": 15.768, "b": 4.113, "c": 7.457, "beta": 100.46}, "sites": [["Al", "4i", 0.1755, 0, 0.0579], ["Te", "4i", 0.3469, 0, 0.1765], ["Br", "4i", 0.0928, 0, 0.2793]]}}, "notes_on_the_results": {"notes": ["The crystal's relaxation moved far from the starting structure.", "Through its 3 Te and 1 Br, Al shares edges with 2 Al, and corners with 2 Al (Al–Te–Al 100°).", "The strongest bonds, judged by their lengths, form chains, and the shortest contact between those is Br–Br at 3.55 Å.", "The crystal lies 17 meV per atom above another structure of this formula, one from Alexandria in space group Pnnm. That structure has a formation energy of −0.870 eV per atom and 31.8 Å³ per atom, and is listed with 12 atoms in its primitive cell. On its own mesh of k-points, that structure's gap is 3.2 eV in r²SCAN+rVV10.", "The AlBr₃ in the mixture lies 26 meV per atom below a measured form, which is in space group P2_1/c (COD 1557154).", "No moments survive from a start with parallel spins.", "The band gap is indirect, from Γ to the zone-boundary point k = (0, 0, 0.5). The least direct gap lies at the zone-boundary point k = (0, 0, 0.5). Here k is in the reciprocal axes of the conventional cell."]}, "run_times": {"relaxation_and_ground_state": ["The learned potential PET-MAD, first guess at the structure, which DFT may not use (6 atoms): 13 s on 4 vCPUs (AMD EPYC).", "r²SCAN+rVV10 single point, 2 runs (6 atoms): 6 s (36 k-points) and 9 s (48 k-points, spin-polarised) on 4 vCPUs (AMD EPYC).", "r²SCAN+rVV10 relaxation, 2 runs (6 atoms, 48 k-points): 8 s (2 steps) and 20 s (11 steps) on 4 vCPUs (AMD EPYC).", "r²SCAN+rVV10 relaxation (6 atoms, 200 k-points, 5 steps): 13 s on 16 vCPUs (AMD EPYC).", "r²SCAN+rVV10 single point with band energies, 2 runs (6 atoms, 48 k-points): 8 s (bands at 25 k-points) and 10 s (bands at 103 k-points) on 4 vCPUs (AMD EPYC).", "r²SCAN+rVV10+SOC single point with band energies, 2 runs (6 atoms, 36 k-points): 5 s (bands at 10 k-points) and 7 s (with a search for the band edges over many further k-points) on 16 vCPUs.", "Together these used 12 vCPU-minutes."]}}